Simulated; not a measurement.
{"formula": "Cs2NaBiCl6", "space_group": "Fm-3m", "property": "relaxed structure and ground state", "method": {"name": "rev-vdW-DF2", "program": "VASP 6.6.1", "in_general": "The crystal is relaxed with density functional theory in VASP, a plane-wave PAW code, using rev-vdW-DF2, a nonlocal van der Waals functional, with spin. DFT starts from a learned potential's guess (PET-MAD or PET-OMat) where that lies near the starting structure, and from the starting structure too where the guess goes far. A few collinear magnetic orders are tried wherever a moment survives, and the relaxation keeps the starting symmetry unless such an order lowers it. All this is at 0 K, for perfectly ordered crystals, without zero-point energy, spin–orbit coupling or a Hubbard U. VASP gives the energies, forces and stresses, and our own optimiser moves the atoms and the cell, with the stress corrected for the finite cutoff.", "caveats": ["Spin–orbit coupling, which is left out, may narrow this gap. In our tests on 266 insulators with bismuth, pooled over methods from PBE and r²SCAN to hybrids and G₀W₀, it took 0.45 eV off the gap in the median, and up to 1.7."]}, "structure": {"cell": {"a": 10.836}, "sites": [["Cs", "8c", 0.25, 0.25, 0.25], ["Na", "4a", 0, 0, 0], ["Bi", "4b", 0.5, 0.5, 0.5], ["Cl", "24e", 0.2504, 0, 0]], "relaxed_in": "rev-vdW-DF2", "starting_structure": "a measured one from the Crystallography Open Database", "before_relaxation": {"space_group": "Fm-3m", "cell": {"a": 10.843}, "sites": [["Cs", "8c", 0.25, 0.25, 0.25], ["Na", "4a", 0, 0, 0], ["Bi", "4b", 0.5, 0.5, 0.5], ["Cl", "24e", 0.2523, 0, 0]]}}, "values": {"volume_Å3_per_atom": 31.81, "density_g_per_cm3": 3.71, "formation_energy_eV_per_atom": -1.792, "band_gap_eV": 3.7, "least_direct_gap_eV": 3.87, "magnetic_order": "none"}, "measured": ["Measured at 298 K: a = 10.843 Å (Majher et al., Chemistry of Materials, 2019; COD 4002957). The relaxed volume is 0.2% smaller. In the measured cell, the relaxed fractional coordinates put every atom within 0.03 Å of its measured place."], "notes_on_the_results": {"notes": ["Relaxed Cs₂NaBiCl₆: space group Fm-3m, 10 atoms in the primitive cell, 31.81 Å³ per atom, 3.71 g/cm³", "Neighbours: Cs has 12 Cl at 3.83 Å [CsCl₁₂ cuboctahedron]. Na has 6 Cl at 2.71 Å [NaCl₆ octahedron]. Bi has 6 Cl at 2.70 Å [BiCl₆ octahedron]. Cl has 1 Bi at 2.70 Å, 1 Na at 2.71 Å and 4 Cs at 3.83 Å.", "Formation energy: −1.792 eV per atom, from bcc Cs (space group Im-3m), bcc Na (space group Im-3m), rhombohedral Bi (space group R-3m) and Cl₂ molecules.", "Magnetism: no moments survive from a start with parallel spins.", "Band gap (rev-vdW-DF2): 3.70 eV, indirect, from W to L. The least direct gap is 3.87 eV, at L. Spin–orbit coupling, which is left out, may narrow this gap. In our tests on 266 insulators with bismuth, pooled over methods from PBE and r²SCAN to hybrids and G₀W₀, it took 0.45 eV off the gap in the median, and up to 1.7."]}, "run_times": {"this_calculation": ["VASP, rev-vdW-DF2 single point, 2 runs (10 atoms): 62 s (4×4×4 k-mesh) and 75 s (16 k-points, spin-polarised, light settings) on 16 vCPUs (AMD EPYC).", "The learned potential PET-OMat, finite-difference Hessian to precondition DFT's relaxation (10 atoms): 11 s on 4 vCPUs (AMD EPYC).", "VASP, rev-vdW-DF2 relaxation (10 atoms, 16 k-points, 3 steps): 94 s on 16 vCPUs (Intel Xeon).", "VASP, rev-vdW-DF2 single point with band energies (10 atoms, 3×3×3 k-mesh, bands at 33 k-points): 2.0 min on 16 vCPUs (AMD EPYC).", "Together these used 94 vCPU-minutes."]}}